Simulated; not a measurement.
{"material": "amorphous Al₂SiO₅", "defect": "P in place of Si", "method": "These results are calculated by density functional theory, in the hybrid HSE06 unless a key names another functional. The film is modelled by 6 periodic cells, with no surface, which were chosen from 8 for a low energy, a wide gap and few dangling bonds. First the learned potential PET-MAD-S 1.6 quenched them from the melt at about 70 K/ps, with springs to keep hot anions from pairing. r²SCAN then aged each by keeping whichever of over 100 local disturbances lowered it, and r²SCAN+rVV10 relaxed it to zero stress. Plain r²SCAN then relaxed its atoms once more. Each site is a random Si atom of a cell. The film only relaxes about the defect, and isn't melted or annealed with it, so an impurity that was there during growth may be bonded otherwise. Our plane-wave PAW DFT code relaxed each charge at fixed volume and spin, first in r²SCAN (500 eV) from distorted starts and from the neighbouring charges' structures, and then in HSE06 (450 eV) from the best of those, at the k-point (¼, ¼, ¼), with Γ too for the band edges. Spin–orbit coupling and zero-point motion are left out. Charged cells have Kumagai and Oba's correction, and vertical levels that of Gake et al., both in our own code, with the film's dielectric constants from perturbation theory in r²SCAN, at Γ in one to three of its cells.", "known_error": "In our tests, mostly on vacancies, H and main-group guests in oxides and nitrides, a site's thermodynamic level in HSE06 moved by 0.05 eV in VASP at the same structures (root mean square), by 0.2 in a cell four times as large, and by 0.2 with 60% more starts, which moved a mean of six sites by 0.1. Most hardly moved, and a few by 1 eV or more. Those starts moved HSE06's vertical levels by 0.4 eV, and formation energies in both HSE06 and r²SCAN by 0.2, apart from two sites in Si₃N₄. Where we compared them, HSE06's gaps of such cells lay from about 1.5 eV under measured ones (SiO₂ and AlN) to about 1 over (Nb₂O₅), so whether a level near an edge is in a real film's gap isn't settled.", "check_against_measurements": "In HSE06, eleven vertical levels in amorphous oxides were 0.9 eV from measured absorption, photoemission and detrapping energies (root mean square), which misses our bar of 0.6, though an absorption also has the attraction that these leave out. The error in a change was 1.2 eV, against 2.1 for predicting none. HSE06's thermodynamic levels in two silicate glasses failed against redox potentials in melts: under 80% of pairs were in order, and changes were worse than predicting none. A melt compensates each charge and these cells don't, and the errors follow the defect's charge, by about 1 eV for each unit.", "warnings": ["Some of these results are doubtful; see the notes after them."], "definitions": "A level is the Fermi level at which two relaxed charges are equal in energy, whatever barrier lies between them. A vertical level keeps the atoms of its first charge, and has no attraction between electron and hole. Each method's edges are its own highest filled and lowest empty levels of the same cell with nothing added. They can be tail states, and they and the film's own traps can lie on the miscoordinated atoms that a fast quench leaves. U is the level at which a charge gains an electron less that at which it loses one. It is given only at sites where every carrier is on or beside the defect, and the spin on the P changes in both steps with no bond between anions made or broken, so its mean needn't be the difference of the mean levels. A carrier counts as spread if under about half of it lies in a sphere of 15 atoms' volume. So small a cell can't hold a shallow, hydrogen-like state. A state with no unpaired electron is spin-restricted. Each method has its own state of each charge, which is the lowest that it found, except that one with a spread carrier has to be 0.7 eV lower to count, and one with a carrier trapped elsewhere 0.5 eV. Charges that weren't tried can be lower, as the film itself can trap further carriers. A bond is any contact within 0.45 Å of the covalent radii's sum that no third atom bridges at over 80°. Formation energies have the Fermi level at the method's own valence edge, and exchange atoms with black P and Si. They leave out what the glass itself gained, where undoing the defect shows a gain. If the P held all the change, its formal valence would be the charge plus 4. An atom's spin or share is that in its Voronoi cell.", "charges_tried": ["+1", "0", "−1"], "site": "6 of 6", "place_angstrom": [7.59, 4.28, 0.76], "bonds_of_the_Si_that_was_there_in_r2scan": "O at 1.58, O at 1.58, O at 1.65, O at 1.68 Å", "the_host_cells_atoms_by_number_of_bonds_in_r2scan": {"Al": {"4": 16, "5": 12}, "O": {"2": 30, "3": 40}, "Si": {"4": 14}}, "structure_before_relaxing_made_from_the_r2scan_host": {"lattice_angstrom": [[10.756, -0.027, -0.294], [-0.025, 11.6, -0.233], [-0.302, -0.238, 11.063]], "positions_angstrom": {"Al1": [3.7, 5.44, 9.63], "Al2": [6.23, 11.25, 5.33], "Al3": [1.6, 9.46, 2.93], "Al4": [10.2, 5.68, 7.86], "Al5": [1.47, 8.46, 7.43], "Al6": [0.37, 2.88, 9.09], "Al7": [8.28, 5.24, 5.98], "Al8": [6.31, 8.05, 1.37], "Al9": [2.16, 4.86, 0.36], "Al10": [10.16, 1.67, 4.22], "Al11": [3.55, 9.55, 9.63], "Al12": [0.6, 6.33, 2.18], "Al13": [4.52, 2.44, 5.74], "Al14": [3.62, 1.54, 2.77], "Al15": [4.08, 5.71, 5.46], "Al16": [8.96, 6.62, -0.29], "Al17": [0.92, 7.25, 9.82], "Al18": [1.61, 6.89, 4.69], "Al19": [8.89, 1.44, 1.36], "Al20": [6.4, 11.24, 2.11], "Al21": [2.3, 0.08, 4.79], "Al22": [10.54, 3.34, 0.12], "Al23": [7.59, 9.15, 4.2], "Al24": [10.59, 11.25, 8.12], "Al25": [3.98, 10.25, 1.8], "Al26": [8.38, 6.52, 2.61], "Al27": [1.57, 1.5, 6.78], "Al28": [7.94, 3.71, 8.82], "O29": [10.15, 5.16, 5.93], "O30": [2.06, 5.95, 10.19], "O31": [6.15, 1.55, 5.4], "O32": [7.86, 4.78, 10.47], "O33": [4.34, 1.95, 10.14], "O34": [0.55, 1.34, 8.21], "O35": [8.7, 1.38, 5.02], "O36": [0.85, 1.13, 5.23], "O37": [7.33, 5.46, 1.78], "O38": [0.73, 4.38, 8.18], "O39": [0.91, 10.24, 4.43], "O40": [10.05, 0.82, 2.66], "O41": [5.68, 9.67, 1.6], "O42": [4.01, 2.84, 1.74], "O43": [4.5, 1.97, 7.45], "O44": [2.85, 10.75, 3.15], "O45": [10.93, 9.98, 6.81], "O46": [7.53, 3.79, 5.47], "O47": [6.48, 8.93, 5.52], "O48": [2.91, 9.05, 6.61], "O49": [7.57, 0.45, 1.4], "O50": [0.72, 5.58, 3.87], "O51": [8.55, 4.98, 7.77], "O52": [9.98, 6.33, 9.64], "O53": [4.97, 8.73, 10.13], "O54": [4.62, 10.82, 5.7], "O55": [7.49, 8.03, 2.77], "O56": [8.89, 5.62, 3.96], "O57": [4.78, 0.3, 2.25], "O58": [3.07, 10.34, 0.15], "O59": [0.81, 10.67, 1.45], "O60": [1.17, 3.09, 10.63], "O61": [0.91, 8.56, 0.13], "O62": [3.37, 6.75, 4.04], "O63": [2.13, 3.08, 6.52], "O64": [3.39, 4.72, 8.12], "O65": [10.51, 1.47, 0.44], "O66": [7.72, 6.84, 6.01], "O67": [2.46, 0.01, 6.62], "O68": [9.64, 6.78, 1.37], "O69": [3.65, 4.31, 11.01], "O70": [7.4, 7.72, -0.21], "O71": [4.5, 4.09, 5.25], "O72": [9.25, 9.3, 4.67], "O73": [5.19, 6.23, 9.57], "O74": [7.98, 2.1, 7.43], "O75": [9.51, 3.05, 9.51], "O76": [3.52, 1.48, 4.55], "O77": [1.89, 1.41, 2.39], "O78": [8.84, 3.21, 1.08], "O79": [2.42, 6.11, 1.73], "O80": [3.88, 10.71, 8.41], "O81": [5.09, 6.79, 6.32], "O82": [6.61, 7.99, 8.13], "O83": [2.16, 8.56, 9.12], "O84": [0.73, 8.02, 5.75], "O85": [0.52, 7.11, 8.06], "O86": [2.28, 5.75, 6.07], "O87": [10.27, 3.33, 3.86], "O88": [9.01, 0.02, 8.82], "O89": [6.41, 0.77, 9.01], "O90": [6.9, 10.75, 3.74], "O91": [5.02, 6.96, 1.79], "O92": [0.49, 4.81, 1.18], "O93": [7.39, 11.21, 6.59], "O94": [6.25, 3.36, 8.94], "O95": [0.96, 7.85, 3.17], "O96": [6.31, 3.35, 0.64], "O97": [0.62, 10.74, 9.84], "O98": [3.12, 8.65, 2.15], "Si99": [3.58, 10.49, 6.85], "Si100": [-0.05, 9.46, 5.51], "Si101": [6.43, 7.64, 6.51], "Si102": [3.56, 7.09, 2.4], "Si103": [1.43, 10.06, -0.04], "Si104": [5.33, 2.02, 8.82], "Si105": [2.13, 4.52, 7.2], "Si106": [0.58, 0.71, 1.92], "Si107": [10.25, 4.82, 4.34], "Si108": [7.6, 2.24, 5.79], "Si109": [7.7, 0.53, 8.07], "Si110": [5.96, 7.61, 9.55], "Si111": [4.73, 3.16, 0.37], "P112": [7.59, 4.28, 0.76]}}, "gap_in_hse06_ev": 5.57, "gap_in_r2scan_ev": 4.43, "levels": [{"charges": "+1/0", "above_valence_edge_in_hse06_ev": 4.87, "below_conduction_edge_in_hse06_ev": 0.69, "above_valence_edge_in_r2scan_ev": 3.92}, {"charges": "0/−1", "above_valence_edge_in_hse06_ev": 2.41, "below_conduction_edge_in_hse06_ev": 3.16, "above_valence_edge_in_r2scan_ev": 1.62}, {"charges": "+1/−1", "above_valence_edge_in_hse06_ev": 3.64, "below_conduction_edge_in_hse06_ev": 1.93, "above_valence_edge_in_r2scan_ev": 2.77}], "vertical_levels": [{"from_charge": "0", "to_charge": "+1", "above_valence_edge_in_hse06_ev": 1.01, "below_conduction_edge_in_hse06_ev": 4.56}, {"from_charge": "0", "to_charge": "−1", "above_valence_edge_in_hse06_ev": 5.73, "below_conduction_edge_in_hse06_ev": -0.16, "notes_on_hse06": ["Here it lies within the conduction band."]}, {"from_charge": "−1", "to_charge": "0", "above_valence_edge_in_hse06_ev": 0.17, "below_conduction_edge_in_hse06_ev": 5.4}], "u_by_charge_in_hse06_ev": {"0": -2.47}, "states_in_hse06": [{"charge": "+1", "unpaired_electrons": 0, "lowest_of_the_charges_tried_at_fermi_levels": "below 3.64 eV", "formation_energy_in_r2scan_ev": 0.53, "correction_included_in_hse06_ev": 0.28, "bonds_of_the_added_P": "O at 1.50, O at 1.50, O at 1.53, O at 1.59 Å", "unpaired_electrons_tried_in_either_method": [0], "starts": {"HSE06": 1, "r²SCAN": 7}, "largest_force_ev_per_angstrom": 0.017, "relaxed_positions_of_atoms_that_moved_over_0.15_angstrom": {"Al28": [8.0, 3.53, 8.63], "O32": [7.86, 4.81, 10.63], "O37": [7.36, 5.29, 1.88], "O42": [4.18, 2.86, 1.8], "O96": [6.38, 3.47, 0.57]}}, {"charge": "0", "unpaired_electrons": 1, "carriers": "on or beside the defect", "formation_energy_in_r2scan_ev": 4.45, "bonds_of_the_added_P": "O at 1.54, O at 1.61, O at 1.63, O at 1.80 Å", "atoms_with_most_spin": [{"atom": "P112", "spin": 0.51}, {"atom": "O78", "spin": 0.17, "from_the_added_atom_angstrom": 1.8, "bonds": "Al at 1.76, P at 1.80, Al at 1.89 Å"}, {"atom": "O37", "spin": 0.16, "from_the_added_atom_angstrom": 1.6, "bonds": "P at 1.63, Al at 1.76, Al at 2.22 Å"}], "unpaired_electrons_tried_in_either_method": [1], "starts": {"HSE06": 1, "r²SCAN": 13}, "largest_force_ev_per_angstrom": 0.029, "relaxed_positions_of_atoms_that_moved_over_0.15_angstrom": {"Al19": [8.93, 1.33, 1.26], "O32": [7.93, 4.78, 10.6], "O33": [4.49, 2.01, 10.24], "O37": [7.18, 5.88, 1.53], "O42": [4.22, 2.84, 1.83], "O49": [7.63, 0.31, 1.38], "O53": [5.0, 8.83, 10.02], "O56": [8.8, 5.53, 3.83], "O78": [8.83, 3.04, 0.87], "O96": [6.4, 3.65, 0.7], "Si111": [4.82, 3.26, 0.43], "P112": [7.69, 4.44, 0.94]}}, {"charge": "−1", "unpaired_electrons": 0, "carriers": "on or beside the defect", "lowest_of_the_charges_tried_at_fermi_levels": "above 3.64 eV", "formation_energy_in_r2scan_ev": 6.07, "correction_included_in_hse06_ev": 0.23, "bonds_of_the_added_P": "O at 1.56, O at 1.60, O at 1.66, Al at 2.62 Å", "other_minima": [{"uncorrected_energy_over_this_in_hse06_ev": 0.26, "unpaired_electrons": 0}], "unpaired_electrons_tried_in_either_method": [0, 2], "starts": {"HSE06": 2, "r²SCAN": 30}, "largest_force_ev_per_angstrom": 0.017, "relaxed_positions_of_atoms_that_moved_over_0.15_angstrom": {"Al7": [8.08, 5.27, 6.13], "Al8": [6.19, 7.99, 1.59], "Al15": [3.93, 5.61, 5.31], "Al16": [8.8, 6.76, -0.45], "Al18": [1.44, 6.85, 4.66], "Al26": [8.28, 6.58, 2.23], "O29": [9.87, 5.32, 5.8], "O33": [4.5, 1.98, 10.27], "O37": [7.31, 6.97, 0.75], "O38": [0.63, 4.38, 8.04], "O42": [4.2, 2.9, 1.83], "O47": [6.4, 9.03, 5.35], "O50": [0.5, 5.6, 3.83], "O53": [5.12, 8.69, 10.2], "O56": [8.64, 5.62, 3.63], "O62": [3.14, 6.65, 4.0], "O66": [7.53, 6.87, 6.16], "O68": [9.71, 6.78, 1.21], "O70": [7.9, 7.79, -1.53], "O73": [5.21, 6.29, 9.43], "O78": [8.84, 3.08, 0.94], "O81": [4.97, 6.79, 5.87], "O82": [5.86, 8.29, 7.77], "O86": [2.17, 5.66, 6.01], "O87": [10.11, 3.37, 3.87], "O91": [4.93, 6.87, 2.02], "O96": [6.43, 3.63, 0.72], "Si101": [6.17, 7.72, 6.3], "Si107": [9.94, 4.9, 4.22], "Si110": [6.02, 7.68, 9.27], "Si111": [4.85, 3.27, 0.43], "P112": [7.79, 4.37, 0.9]}}], "notes_on_the_results": {"warnings": ["HSE06 often shares a hole between two O in silica, as at five of our six sites of Al there, where spin resonance finds it on one."]}}